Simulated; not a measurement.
{"formula": "Sc2Pd", "space_group": "P-62m", "property": "optical response and colour of a metal", "method": {"name": "r²SCAN", "program": "dft", "known_error": "In our tests on 21 metals, its reflectance near 633 nm missed the measured one by 4 percentage points in the median, but by 19 to 28 in copper, TiN and AuAl₂, and in an earlier test by 38 in VN."}, "notes": ["The spectrum is that of independent particles, without local fields or spin–orbit coupling. The free electrons' damping isn't calculated, but taken as 0.1 eV. The transitions between bands are smeared by 0.1 eV, and their lifetimes, which would smooth peaks and dips, are left out.", "A reflectance is a flat surface's at normal incidence, and the colour is that of its mirror reflection in daylight. They and ε are means over polarisations. The film is free-standing and has that mean ε, and the sunlight is AM1.5G. The sphere is far smaller than the wavelength, and a value for a range is a mean over photon energy. The dip is the lowest clear local minimum from 390 to 750 nm, and its place is only rough.", "The lowest plasmon is taken as the first energy at which ε₁ rises through zero with an ε₂ under 2, or under 5 if that zero is sharp. The strongest peak of energy loss can lie far higher. Over 8 eV ε₁ often grazes zero, so the plasmon can be many eV wide, and another zero could have counted. Its energy hasn't been tested against measurement."], "structure": {"cell": {"a": 6.874, "c": 4.557}, "sites": [["Sc", "3f", 0.4117, 0, 0], ["Sc", "3g", 0.7399, 0, 0.5], ["Pd", "1a", 0, 0, 0], ["Pd", "2d", "1/3", "2/3", 0.5]], "relaxed_in": "r²SCAN", "starting_structure": "a calculated one from the Open Quantum Materials Database"}, "values": {"unscreened_plasma_energy_of_free_electrons_eV": 2.44, "least_unscreened_plasma_energy_over_polarisations_eV": 1.6, "polarisation_of_plasmon_and_onset": "along c", "lowest_plasmon_eV": 12.39, "interband_onset_eV": null, "reflectance_percent": {"450 nm": 40, "550 nm": 39, "633 nm": 43, "650 nm": 45}, "permittivity_at_633_nm": {"ε1": 0.0, "ε2": 11}, "dip_in_reflectance": {"wavelength_nm": 400, "reflectance_percent": 36}, "interband_ε2": {"0.5 eV": 32, "0.75 eV": 20, "1 eV": 30, "1.25 eV": 26, "1.5 eV": 20, "2 eV": 10, "3 eV": 9.7, "5 eV": 8.3}, "colour_CIELAB": {"L*": 69, "a*": 2, "b*": -1, "C*": 2}, "sunlight_absorbed_by_an_opaque_piece_percent": 50, "daylight_through_a_10_nm_film_percent": 39, "width_of_hyperbolic_range_eV": 0.0, "absorption_of_a_small_sphere_in_water_um2_per_um3": {"400 to 700 nm": 18, "700 to 1350 nm": 7.5}, "mean_interband_ε2_from_800_to_2500_nm": 25}, "ground_state": {"method": "r²SCAN", "program": "dft", "energy_above_hull_meV_per_atom": 66, "magnetic_order": "none"}, "notes_on_the_results": {"notes": ["The free electrons' plasma energy is 2.44 eV (1.6 across c and 3.6 along c). The plasmon is given for light polarised along c, where the crystal conducts best. That polarisation's ε₁ first rises through zero at 1.70 eV, but with an ε₂ of 9.4 that is too damped to count as a plasmon. The lowest zero that is sharp, or has little loss, is the plasmon at 12.39 eV.", "Up to 8 eV, the mean ε₂ of the transitions between bands has local peaks of 31 at 1.1 eV and 13 at 3.8 eV. For light polarised along c, the ε₂ of the transitions between bands is already over 1 at 0.3 eV, the lowest energy that is looked at, so no onset is given. A clear window, in which it stays under 1 just above the plasmon, is looked for only where the plasmon lies under 5 eV.", "At 633 nm, by axis, ε is −0.38 + 13i across c and 0.78 + 6.9i along c. Depending on the polarisation, it reflects 47% across c and 34% along c, a contrast of 13 points.", "The absorption of a small sphere of it in water has no strong, clear peak between 0.5 and 5 eV, but rises to 64 μm² per μm³ by 5 eV. The sphere's plasmon needs ε₁ near −3.5 and a small ε₂.", "From 0.58 eV to 1.33 eV, ε₁ is negative for one polarisation and positive for another, and that is the widest of several such stretches. But to count as hyperbolic it has to be larger in size than ε₂ in both, and no such range is 0.05 eV wide. Within that stretch it comes nearest at 0.84 eV, where ε is 18 + 27i across c and −11 + 13i along c.", "The remaining notes are on the crystal's structure and ground state.", "The crystal lies 66 meV per atom above another structure of this formula, one from the Materials Project in space group Fd-3m."]}, "run_times": {"this_property": ["r²SCAN single point with independent-particle optics (9 atoms, 490 k-points, 160 bands, k·p interpolation between the k-points): 65 s on 4 vCPUs (AMD EPYC)."]}}